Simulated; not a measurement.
{"formula": "SrS", "space_group": "Fm-3m", "property": "the optical frequencies, with the atoms that move in each", "method": {"name": "lattice dynamics at Γ, starting from the crystal as relaxed in BEEF-vdW", "program": "VASP 6.6.1", "run_in": "BEEF-vdW", "as_run": ["VASP calculated the vibrations at Γ from displacements in BEEF-vdW, for the relaxed crystal."], "in_general": "The harmonic frequencies at the zone centre of the primitive cell are calculated in the ground state's own method and magnetic order, for a metal or an insulator. They leave out the longitudinal shift, anharmonicity and the rest of the zone, so they can't show that a crystal is stable. Against 15 or more crystals' measurements, r²SCAN's and HSE06's highest frequency was typically 2 or 3% off, more if soft. Our DFT code gives the force constants, or VASP the forces on displaced atoms, from which our own scripts take them. The scripts impose the crystal's symmetry and the acoustic sum rule, and find the modes."}, "notes": ["VASP calculated the vibrations at Γ from displacements in BEEF-vdW, for the relaxed crystal."], "values": {"lowest_optical_vibration_at_Γ_in_cm⁻¹": 170, "highest_vibration_at_Γ_without_the_longitudinal_shift_in_cm⁻¹": 170}, "structure": {"cell": {"a": 6.089}, "sites": [["Sr", "4a", 0, 0, 0], ["S", "4b", 0.5, 0.5, 0.5]], "relaxed_in": "BEEF-vdW", "starting_structure": "a measured one from the Crystallography Open Database"}, "notes_on_the_results": {"notes": ["Optical vibrations at Γ in cm⁻¹: 170 (×3). Its kinetic energy is 73% S and 27% Sr. In a polar crystal these are the transverse frequencies.", "Each element's frequency in cm⁻¹, if one of its atoms moved in every primitive cell, all in step, with the other atoms held, as a root mean square over sites and directions: Sr 88 and S 146. The root mean square of all the frequencies at Γ, with the three acoustic ones as zero, is 120 cm⁻¹."]}, "run_times": {"this_calculation": ["VASP, BEEF-vdW forces in one displaced cell for Γ phonons, 2 runs (2 atoms, 6×6×6 k-mesh): 27 to 28 s each on 16 vCPUs."]}}